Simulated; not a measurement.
{"material": "amorphous La₂O₃", "defect": "Au in place of La", "method": "These results are calculated by density functional theory, in the hybrid HSE06 unless a key names another functional. The film is modelled by 6 periodic cells, with no surface, which were chosen from 9 for a low energy and a wide gap. First the learned potential PET-MAD-S 1.6 quenched them from the melt at about 400 K/ps, with springs to keep hot anions from pairing. r²SCAN then aged each by keeping whichever of over 100 local disturbances lowered it, and r²SCAN+rVV10 relaxed it to zero stress. Plain r²SCAN then relaxed its atoms once more. Each site is a random La atom of a cell. The film only relaxes about the defect, and isn't melted or annealed with it, so an impurity that was there during growth may be bonded otherwise. Our plane-wave PAW DFT code relaxed each charge at fixed volume and spin, first in r²SCAN (500 eV) from distorted starts and from the neighbouring charges' structures, and then in HSE06 (450 eV) from the best of those, at Γ. Spin–orbit coupling and zero-point motion are left out. Charged cells have Kumagai and Oba's correction, and vertical levels that of Gake et al., both in our own code, with the film's dielectric constants from perturbation theory in r²SCAN, at Γ in one to three of its cells.", "known_error": "In our tests, mostly on vacancies, H and main-group guests in oxides and nitrides, a site's thermodynamic level in HSE06 moved by 0.05 eV in VASP at the same structures (root mean square), by 0.2 in a cell four times as large, and by 0.2 with 60% more starts, which moved a mean of six sites by 0.1. Most hardly moved, and a few by 1 eV or more. Those starts moved HSE06's vertical levels by 0.4 eV, and formation energies in both HSE06 and r²SCAN by 0.2, apart from two sites in Si₃N₄. Where we compared them, HSE06's gaps of such cells lay from about 1.5 eV under measured ones (SiO₂ and AlN) to about 1 over (Nb₂O₅), so whether a level near an edge is in a real film's gap isn't settled.", "check_against_measurements": "In HSE06, eleven vertical levels in amorphous oxides were 0.9 eV from measured absorption, photoemission and detrapping energies (root mean square), which misses our bar of 0.6, though an absorption also has the attraction that these leave out. The error in a change was 1.2 eV, against 2.1 for predicting none. HSE06's thermodynamic levels in two silicate glasses failed against redox potentials in melts: under 80% of pairs were in order, and changes were worse than predicting none. A melt compensates each charge and these cells don't, and the errors follow the defect's charge, by about 1 eV for each unit.", "definitions": "A level is the Fermi level at which two relaxed charges are equal in energy, whatever barrier lies between them. A vertical level keeps the atoms of its first charge, and has no attraction between electron and hole. Each method's edges are its own highest filled and lowest empty levels of the same cell with nothing added. They can be tail states, and they and the film's own traps can lie on the miscoordinated atoms that a fast quench leaves. U is the level at which a charge gains an electron less that at which it loses one. It is given only at sites where every carrier is on or beside the defect, and the spin on the Au changes in both steps with no bond between anions made or broken, so its mean needn't be the difference of the mean levels. A carrier counts as spread if under about half of it lies in a sphere of 15 atoms' volume. So small a cell can't hold a shallow, hydrogen-like state. A state with no unpaired electron is spin-restricted. Each method has its own state of each charge, which is the lowest that it found, except that one with a spread carrier has to be 0.7 eV lower to count, and one with a carrier trapped elsewhere 0.5 eV. Charges that weren't tried can be lower, as the film itself can trap further carriers. A bond is any contact within 0.45 Å of the covalent radii's sum that no third atom bridges at over 80°. Formation energies have the Fermi level at the method's own valence edge, and exchange atoms with fcc Au and double hcp La. They leave out what the glass itself gained, where undoing the defect shows a gain. If the Au held all the change, its formal valence would be the charge plus 3. An atom's spin or share is that in its Voronoi cell.", "charges_tried": ["+1", "0", "−1", "−2"], "site": "4 of 6", "place_angstrom": [9.55, 11.95, 7.87], "bonds_of_the_La_that_was_there_in_r2scan": "O at 2.35, O at 2.38, O at 2.46, O at 2.51, O at 2.51, O at 2.53 Å", "the_host_cells_atoms_by_number_of_bonds_in_r2scan": {"La": {"5": 1, "6": 29, "7": 12}, "O": {"3": 2, "4": 48, "5": 13}}, "structure_before_relaxing_made_from_the_r2scan_host": {"lattice_angstrom": [[11.757, 0.444, 0.135], [0.454, 12.668, -0.64], [0.139, -0.635, 12.331]], "positions_angstrom": {"La1": [8.71, 5.43, 1.19], "La2": [7.86, 2.36, 2.75], "La3": [1.95, 3.36, 6.98], "La4": [11.93, 8.4, 2.04], "La5": [4.25, 1.99, 0.21], "La6": [7.84, 1.66, 11.31], "La7": [10.74, 0.7, 5.07], "La8": [5.92, 7.7, 11.26], "La9": [7.96, 8.59, 8.49], "La10": [1.58, 0.22, 9.69], "La11": [5.89, 8.88, 5.01], "La12": [4.77, 3.44, 4.09], "La13": [8.48, 4.96, 9.33], "La14": [11.64, 6.86, 7.69], "La15": [9.58, 9.23, 5.08], "La16": [0.75, 4.05, 10.49], "La17": [1.77, 1.39, 3.23], "La18": [6.97, 2.6, 7.31], "La19": [8.02, 5.66, 5.15], "La20": [7.64, 12.29, 4.85], "La21": [10.27, 7.35, 11.23], "La22": [2.16, 4.77, 1.53], "La23": [5.25, -0.96, 9.1], "La24": [11.74, 10.65, 10.45], "La25": [5.3, 6.48, 2.18], "La26": [1.14, 10.42, 6.13], "La27": [3.4, 10.69, 11.77], "La28": [4.45, 4.34, 10.56], "La29": [5.99, 12.09, 1.92], "La30": [3.02, 10.23, 2.89], "La31": [3.41, 8.79, 8.27], "La32": [8.03, 10.83, 11.3], "La33": [2.44, 7.03, 4.78], "La34": [10.4, 11.67, 1.53], "La35": [8.1, 8.89, 1.88], "La36": [10.56, 2.59, 7.92], "La37": [-0.41, 4.47, 4.18], "La38": [3.42, 0.09, 6.18], "La39": [2.16, 7.85, -0.99], "La40": [11.33, 1.46, 12.9], "La41": [5.42, 6.02, 7.64], "O42": [1.22, 5.28, 5.9], "O43": [2.26, 9.37, 10.19], "O44": [12.27, 3.6, 2.28], "O45": [11.42, 0.79, 2.72], "O46": [8.13, 8.54, 11.21], "O47": [9.83, 7.42, 1.35], "O48": [8.14, 11.16, 1.25], "O49": [3.04, 2.19, 5.17], "O50": [7.15, 7.37, 3.6], "O51": [9.23, 4.46, 3.45], "O52": [9.61, 6.99, 8.87], "O53": [2.68, 3.68, -0.59], "O54": [0.21, 11.49, 8.22], "O55": [11.57, 2.82, 5.55], "O56": [4.14, 5.89, 12.44], "O57": [7.67, 10.12, 3.98], "O58": [8.8, 4.18, 7.06], "O59": [11.78, 2.26, 10.63], "O60": [3.45, 11.12, 7.32], "O61": [9.78, 4.99, 11.3], "O62": [6.14, 4.03, 8.84], "O63": [3.19, -0.22, 2.12], "O64": [0.87, 6.11, 3.08], "O65": [4.05, 6.95, 9.64], "O66": [11.14, 9.86, 0.01], "O67": [1.39, 9.01, 4.0], "O68": [4.2, 7.62, 6.37], "O69": [7.09, 7.39, 6.56], "O70": [13.69, 14.31, 7.12], "O71": [5.5, 10.52, 0.1], "O72": [5.76, 9.51, 9.17], "O73": [6.49, 4.34, 2.66], "O74": [6.12, 1.35, 4.09], "O75": [7.22, -0.28, 10.12], "O76": [0.99, 5.61, 12.44], "O77": [6.4, 1.03, 0.96], "O78": [5.87, 2.76, 11.55], "O79": [8.88, 1.02, 6.71], "O80": [3.78, -0.25, 10.81], "O81": [12.29, 7.08, 9.96], "O82": [5.61, 0.5, 7.2], "O83": [6.84, 6.63, 9.42], "O84": [1.34, 8.31, 6.98], "O85": [6.98, 7.05, 0.62], "O86": [3.42, 2.74, 2.22], "O87": [8.81, 0.43, 3.86], "O88": [9.71, -0.54, 12.38], "O89": [10.12, 6.95, 5.48], "O90": [10.69, 11.2, 5.74], "O91": [6.01, 4.39, 5.95], "O92": [0.95, -0.69, 11.87], "O93": [3.63, 5.39, 3.43], "O94": [8.66, 2.35, 9.26], "O95": [4.29, 8.31, 3.43], "O96": [7.96, 10.53, 6.83], "O97": [9.0, 3.03, 0.78], "O98": [5.02, 11.23, 4.12], "O99": [2.27, 9.46, 0.83], "O100": [10.22, 9.7, 2.94], "O101": [9.67, 10.15, 9.38], "O102": [11.62, 4.51, 8.41], "O103": [2.73, 4.11, 9.02], "O104": [1.92, 11.98, 4.32], "Au105": [9.55, 11.95, 7.87]}}, "gap_in_hse06_ev": 4.81, "gap_in_r2scan_ev": 3.78, "levels": [{"charges": "+1/0", "above_valence_edge_in_hse06_ev": 0.94, "below_conduction_edge_in_hse06_ev": 3.87, "above_valence_edge_in_r2scan_ev": 0.33, "notes_on_hse06": ["Here a carrier lies mainly on the film's atoms beyond the defect's first neighbours at charge +1, in a trap that the film has anyway or that the defect made."]}, {"charges": "0/−1", "above_valence_edge_in_hse06_ev": 1.69, "below_conduction_edge_in_hse06_ev": 3.13, "above_valence_edge_in_r2scan_ev": 1.13, "notes_on_hse06": ["Here a carrier lies mainly on the film's atoms beyond the defect's first neighbours at charge −1, in a trap that the film has anyway or that the defect made."]}, {"charges": "−1/−2", "above_valence_edge_in_hse06_ev": 0.93, "below_conduction_edge_in_hse06_ev": 3.89, "above_valence_edge_in_r2scan_ev": 0.27, "notes_on_hse06": ["Here a carrier lies mainly on the film's atoms beyond the defect's first neighbours at charge −1, in a trap that the film has anyway or that the defect made."]}, {"charges": "0/−2", "above_valence_edge_in_hse06_ev": 1.31, "below_conduction_edge_in_hse06_ev": 3.51, "above_valence_edge_in_r2scan_ev": 0.7}], "vertical_levels": [{"from_charge": "0", "to_charge": "−1", "above_valence_edge_in_hse06_ev": 4.29, "below_conduction_edge_in_hse06_ev": 0.52}], "states_in_hse06": [{"charge": "+1", "unpaired_electrons": 1, "carriers": "some trapped elsewhere in the film", "lowest_of_the_charges_tried_at_fermi_levels": "below 0.94 eV", "formation_energy_in_r2scan_ev": 7.68, "correction_included_in_hse06_ev": 0.04, "bonds_of_the_added_Au": "O at 1.97, O at 1.99, O at 2.00, O at 2.03 Å", "atoms_with_most_spin": [{"atom": "O53", "spin": 0.53, "from_the_added_atom_angstrom": 7.5, "bonds": "La at 2.56, La at 2.66, La at 2.71, La at 2.71, La at 2.73 Å"}, {"atom": "O103", "spin": 0.47, "from_the_added_atom_angstrom": 6.9, "bonds": "La at 2.50, La at 2.54, La at 2.54, La at 2.56 Å"}], "other_minima": [{"uncorrected_energy_over_this_in_hse06_ev": 0.44, "unpaired_electrons": 1}, {"uncorrected_energy_over_this_in_hse06_ev": 0.67, "unpaired_electrons": 1, "carriers": "on or beside the defect"}], "unpaired_electrons_tried_in_either_method": [1, 3], "starts": {"HSE06": 3, "r²SCAN": 22}, "largest_force_ev_per_angstrom": 0.035, "relaxed_positions_of_atoms_that_moved_over_0.15_angstrom": {"La3": [1.54, 3.08, 6.91], "La5": [4.37, 1.85, 0.3], "La6": [7.71, 1.85, 11.32], "La7": [10.82, 0.92, 5.16], "La10": [1.78, 0.7, 9.94], "La13": [8.79, 5.05, 9.09], "La14": [11.78, 6.92, 7.69], "La16": [0.36, 4.01, 10.56], "La18": [6.86, 2.7, 7.28], "La19": [7.88, 5.68, 4.97], "La20": [7.97, 12.35, 5.08], "La24": [11.77, 10.83, 10.53], "La28": [4.28, 4.23, 10.47], "La29": [6.03, 12.06, 2.09], "La34": [10.4, 11.67, 1.68], "La36": [10.43, 1.84, 8.55], "La38": [3.62, 0.01, 6.11], "La40": [11.24, 1.42, 13.04], "La41": [5.58, 6.05, 7.57], "O50": [7.06, 7.44, 3.5], "O52": [9.8, 7.23, 8.85], "O53": [2.38, 3.33, -0.8], "O54": [-0.02, 11.42, 8.18], "O55": [11.9, 2.92, 5.21], "O56": [3.96, 5.67, 12.44], "O58": [8.23, 4.54, 6.98], "O59": [11.46, 2.11, 10.71], "O62": [5.56, 3.96, 8.65], "O65": [4.07, 6.78, 9.62], "O69": [7.2, 7.6, 6.43], "O70": [13.14, 14.1, 7.18], "O74": [6.13, 1.27, 4.29], "O75": [6.73, -0.07, 10.66], "O77": [6.38, 1.14, 1.25], "O78": [5.72, 2.88, 11.65], "O79": [8.97, 1.32, 6.7], "O81": [12.41, 6.76, 9.91], "O82": [5.71, 0.37, 7.27], "O83": [7.01, 6.6, 9.36], "O88": [9.79, -0.56, 12.58], "O90": [10.64, 11.34, 5.71], "O91": [5.83, 4.46, 5.81], "O94": [8.36, 2.67, 9.28], "O96": [8.31, 10.47, 6.87], "O98": [4.92, 11.11, 4.05], "O101": [9.53, 10.48, 9.44], "O102": [11.22, 4.19, 8.48], "O103": [2.37, 3.09, 9.33], "Au105": [10.03, 11.09, 7.63]}}, {"charge": "0", "unpaired_electrons": 0, "carriers": "on or beside the defect", "lowest_of_the_charges_tried_at_fermi_levels": "above 0.94 eV and below 1.31 eV", "formation_energy_in_r2scan_ev": 8.01, "bonds_of_the_added_Au": "O at 1.98, O at 1.98, O at 2.00, O at 2.03 Å", "other_minima": [{"uncorrected_energy_over_this_in_hse06_ev": -0.17, "unpaired_electrons": 0, "carriers": "some trapped elsewhere in the film"}, {"uncorrected_energy_over_this_in_hse06_ev": 0.21, "unpaired_electrons": 0}], "unpaired_electrons_tried_in_either_method": [0, 2], "starts": {"HSE06": 3, "r²SCAN": 20}, "largest_force_ev_per_angstrom": 0.008, "relaxed_positions_of_atoms_that_moved_over_0.15_angstrom": {"La3": [1.56, 3.1, 6.95], "La5": [4.29, 1.9, 0.39], "La6": [7.66, 1.81, 11.35], "La7": [10.77, 0.9, 5.17], "La10": [1.9, 0.95, 10.05], "La13": [8.78, 5.02, 9.12], "La16": [0.41, 4.08, 10.52], "La19": [7.88, 5.67, 5.02], "La20": [7.94, 12.34, 5.07], "La24": [11.81, 10.88, 10.51], "La28": [4.2, 4.16, 10.49], "La29": [6.03, 12.05, 2.06], "La36": [10.48, 1.83, 8.59], "La38": [3.62, -0.01, 6.11], "La40": [11.25, 1.44, 13.05], "O49": [3.05, 2.1, 5.31], "O52": [9.77, 7.2, 8.84], "O53": [2.5, 3.29, -0.55], "O54": [-0.06, 11.41, 8.13], "O55": [11.85, 2.88, 5.21], "O56": [4.0, 5.71, 12.43], "O58": [8.3, 4.49, 6.98], "O59": [11.5, 2.18, 10.74], "O60": [3.55, 10.94, 7.11], "O62": [5.66, 3.95, 8.75], "O65": [4.06, 6.79, 9.62], "O69": [7.16, 7.55, 6.46], "O70": [13.21, 14.11, 7.31], "O74": [6.12, 1.26, 4.27], "O75": [6.84, -0.15, 10.56], "O77": [6.41, 1.13, 1.22], "O78": [5.69, 2.84, 11.67], "O79": [8.97, 1.28, 6.73], "O81": [12.39, 6.84, 9.91], "O82": [5.71, 0.36, 7.27], "O83": [7.0, 6.6, 9.38], "O88": [9.8, -0.54, 12.55], "O91": [5.85, 4.43, 5.88], "O92": [1.03, -0.56, 11.84], "O94": [8.41, 2.63, 9.33], "O96": [8.27, 10.43, 6.86], "O98": [4.94, 11.11, 4.03], "O101": [9.57, 10.42, 9.43], "O102": [11.19, 4.21, 8.49], "O103": [2.36, 3.3, 9.16], "Au105": [10.01, 11.05, 7.61]}}, {"charge": "−1", "unpaired_electrons": 1, "carriers": "some trapped elsewhere in the film", "formation_energy_in_r2scan_ev": 9.14, "correction_included_in_hse06_ev": 0.07, "bonds_of_the_added_Au": "O at 2.01, O at 2.02, La at 3.04 Å", "atoms_with_most_spin": [{"atom": "O85", "spin": 0.67, "from_the_added_atom_angstrom": 7.0, "bonds": "La at 2.50, La at 2.54, La at 2.59, La at 2.74 Å"}, {"atom": "O46", "spin": 0.3, "from_the_added_atom_angstrom": 4.9, "bonds": "La at 2.32, La at 2.42, La at 2.48, La at 2.49 Å"}], "other_minima": [{"uncorrected_energy_over_this_in_hse06_ev": 0.92, "unpaired_electrons": 1, "carriers": "on or beside the defect"}, {"uncorrected_energy_over_this_in_hse06_ev": 0.98, "unpaired_electrons": 1, "carriers": "on or beside the defect"}], "unpaired_electrons_tried_in_either_method": [1], "starts": {"HSE06": 3, "r²SCAN": 22}, "largest_force_ev_per_angstrom": 0.044, "relaxed_positions_of_atoms_that_moved_over_0.15_angstrom": {"La1": [9.33, 5.38, 0.92], "La2": [7.44, 2.47, 2.67], "La3": [1.3, 3.11, 6.89], "La4": [12.24, 8.58, 1.6], "La5": [4.01, 1.88, 0.67], "La6": [7.38, 1.83, 11.37], "La7": [9.89, 2.26, 5.31], "La8": [6.02, 7.7, 11.11], "La9": [7.94, 8.55, 8.15], "La10": [1.91, 0.69, 10.12], "La11": [6.14, 8.83, 4.94], "La12": [4.35, 3.52, 4.24], "La13": [8.92, 4.99, 8.82], "La14": [11.89, 7.17, 7.51], "La15": [10.71, 9.24, 4.74], "La16": [0.49, 3.99, 10.43], "La17": [1.55, 1.15, 3.66], "La18": [6.78, 2.64, 7.47], "La19": [7.62, 5.44, 4.89], "La20": [8.17, 11.9, 5.51], "La21": [10.24, 7.56, 10.96], "La22": [1.87, 4.72, 1.46], "La23": [5.43, -0.99, 9.2], "La24": [11.91, 10.95, 10.6], "La25": [5.33, 6.45, 2.0], "La26": [1.1, 11.43, 6.29], "La27": [3.54, 10.65, 11.8], "La28": [4.11, 4.07, 10.63], "La30": [3.19, 10.17, 2.83], "La31": [3.25, 9.12, 7.9], "La33": [2.56, 7.11, 4.56], "La34": [10.15, 12.08, 2.01], "La35": [8.37, 8.87, 1.95], "La36": [10.3, 1.62, 8.81], "La37": [-0.5, 4.9, 4.05], "La38": [3.99, 0.0, 6.02], "La39": [2.23, 7.94, -1.39], "La40": [11.19, 1.49, 13.05], "O43": [2.37, 9.58, 10.01], "O44": [11.38, 4.4, 1.5], "O45": [11.19, 1.19, 2.98], "O46": [8.24, 8.37, 11.81], "O47": [10.09, 7.52, 1.17], "O49": [2.96, 2.04, 5.56], "O50": [7.12, 7.3, 3.35], "O51": [9.17, 4.07, 3.72], "O52": [9.85, 7.14, 8.62], "O53": [2.44, 3.26, -0.46], "O54": [0.57, 11.95, 8.51], "O55": [11.97, 3.33, 4.89], "O56": [4.44, 6.03, 12.03], "O57": [8.43, 9.83, 4.35], "O58": [8.57, 4.01, 6.59], "O59": [11.53, 2.18, 10.82], "O60": [3.5, 11.55, 7.29], "O61": [9.97, 5.16, 11.04], "O62": [5.49, 4.01, 8.88], "O64": [0.87, 6.31, 2.94], "O65": [4.11, 7.34, 9.28], "O66": [11.78, 9.49, -0.64], "O67": [1.38, 8.97, 3.68], "O68": [4.2, 7.77, 6.26], "O69": [7.05, 7.18, 6.45], "O70": [12.17, 14.11, 6.29], "O72": [6.5, 9.69, 9.67], "O73": [6.29, 4.43, 2.99], "O74": [5.49, 1.56, 3.74], "O75": [7.2, -0.18, 10.36], "O76": [1.38, 5.57, 12.14], "O78": [5.45, 2.89, 11.98], "O79": [8.71, 1.15, 7.04], "O80": [3.93, -0.17, 11.03], "O81": [12.71, 6.63, 9.56], "O82": [5.85, 0.5, 7.31], "O83": [7.05, 6.68, 9.26], "O84": [1.27, 8.73, 6.78], "O85": [7.24, 7.08, 0.46], "O86": [2.77, 2.73, 2.47], "O87": [8.42, 0.72, 4.15], "O88": [9.91, -0.63, 12.72], "O89": [10.42, 7.09, 5.44], "O90": [10.54, 11.19, 6.02], "O91": [5.75, 4.38, 5.96], "O92": [1.15, -0.48, 12.08], "O93": [3.55, 5.47, 3.12], "O94": [8.28, 2.78, 9.42], "O95": [4.35, 8.21, 3.32], "O96": [6.83, 10.28, 6.83], "O97": [8.74, 3.07, 0.7], "O98": [5.37, 11.02, 4.01], "O99": [2.45, 9.46, 0.73], "O100": [10.57, 9.89, 2.53], "O101": [9.76, 9.91, 9.75], "O102": [11.09, 3.98, 8.44], "O103": [2.22, 2.87, 9.09], "O104": [2.4, 11.88, 4.37], "Au105": [10.17, 10.6, 7.91]}}, {"charge": "−2", "unpaired_electrons": 0, "carriers": "on or beside the defect", "lowest_of_the_charges_tried_at_fermi_levels": "above 1.31 eV", "formation_energy_in_r2scan_ev": 9.41, "correction_included_in_hse06_ev": 0.17, "bonds_of_the_added_Au": "O at 1.99, O at 2.02, La at 3.09 Å", "other_minima": [{"uncorrected_energy_over_this_in_hse06_ev": 0.93, "unpaired_electrons": 0}, {"uncorrected_energy_over_this_in_hse06_ev": 1.75, "unpaired_electrons": 0}], "unpaired_electrons_tried_in_either_method": [0, 2], "starts": {"HSE06": 4, "r²SCAN": 20}, "largest_force_ev_per_angstrom": 0.03, "relaxed_positions_of_atoms_that_moved_over_0.15_angstrom": {"La1": [9.16, 5.43, 0.82], "La2": [7.42, 2.44, 2.69], "La3": [1.29, 3.1, 6.91], "La4": [12.23, 8.55, 1.6], "La5": [4.0, 1.84, 0.74], "La6": [7.33, 1.86, 11.38], "La7": [9.87, 2.22, 5.34], "La8": [6.18, 7.6, 11.27], "La9": [7.91, 8.57, 8.22], "La10": [1.91, 0.71, 10.19], "La11": [6.15, 8.79, 4.96], "La12": [4.33, 3.5, 4.29], "La13": [8.92, 5.0, 8.81], "La14": [11.89, 7.16, 7.5], "La15": [10.66, 9.19, 4.72], "La16": [0.47, 4.0, 10.44], "La17": [1.53, 1.12, 3.68], "La18": [6.78, 2.62, 7.53], "La19": [7.62, 5.41, 4.94], "La20": [8.16, 11.87, 5.54], "La21": [10.27, 7.6, 10.92], "La22": [1.85, 4.68, 1.49], "La23": [5.42, -1.0, 9.24], "La24": [11.96, 10.97, 10.63], "La25": [5.37, 6.39, 2.02], "La26": [1.11, 11.4, 6.3], "La27": [3.62, 10.59, 11.81], "La28": [4.09, 4.07, 10.71], "La29": [6.08, 12.03, 2.03], "La30": [3.21, 10.12, 2.82], "La31": [3.27, 9.08, 7.9], "La33": [2.56, 7.07, 4.56], "La34": [10.15, 12.04, 2.05], "La35": [8.33, 8.82, 1.85], "La36": [10.3, 1.62, 8.85], "La37": [-0.54, 4.84, 3.99], "La38": [3.98, -0.03, 6.03], "La39": [2.26, 7.93, -1.38], "La40": [11.15, 1.53, 13.1], "O42": [1.38, 5.32, 5.97], "O43": [2.41, 9.58, 10.02], "O44": [11.36, 4.4, 1.57], "O45": [11.16, 1.17, 3.01], "O46": [8.35, 8.54, 11.73], "O47": [10.09, 7.51, 1.11], "O48": [8.14, 11.16, 1.41], "O49": [2.94, 2.0, 5.58], "O50": [7.14, 7.28, 3.44], "O51": [9.13, 3.98, 3.78], "O52": [9.84, 7.16, 8.58], "O53": [2.42, 3.2, -0.43], "O54": [0.59, 11.95, 8.54], "O55": [11.95, 3.31, 4.91], "O56": [4.45, 6.03, 12.04], "O57": [8.42, 9.83, 4.35], "O58": [8.55, 3.97, 6.63], "O59": [11.51, 2.18, 10.86], "O60": [3.51, 11.51, 7.29], "O61": [9.95, 5.19, 10.99], "O62": [5.5, 3.96, 8.97], "O64": [0.85, 6.29, 2.94], "O65": [4.06, 7.28, 9.26], "O66": [11.81, 9.5, -0.63], "O67": [1.38, 8.95, 3.66], "O69": [7.06, 7.15, 6.51], "O70": [12.16, 14.08, 6.31], "O71": [5.48, 10.32, 0.36], "O72": [6.45, 9.71, 9.73], "O73": [6.28, 4.39, 3.08], "O74": [5.46, 1.55, 3.72], "O75": [7.21, -0.14, 10.32], "O76": [1.44, 5.52, 12.13], "O78": [5.42, 2.9, 12.09], "O79": [8.7, 1.12, 7.09], "O80": [3.95, -0.18, 11.07], "O81": [12.64, 6.67, 9.58], "O82": [5.84, 0.48, 7.31], "O83": [7.07, 6.66, 9.32], "O84": [1.28, 8.72, 6.79], "O85": [7.22, 6.86, 0.62], "O86": [2.73, 2.7, 2.51], "O87": [8.39, 0.69, 4.18], "O88": [9.9, -0.65, 12.75], "O89": [10.4, 7.03, 5.41], "O90": [10.57, 11.17, 5.96], "O91": [5.73, 4.34, 6.02], "O92": [1.16, -0.48, 12.13], "O93": [3.52, 5.41, 3.16], "O94": [8.29, 2.79, 9.46], "O95": [4.35, 8.19, 3.35], "O96": [6.84, 10.26, 6.87], "O97": [8.71, 3.06, 0.71], "O98": [5.39, 11.0, 4.04], "O99": [2.43, 9.46, 0.73], "O100": [10.55, 9.84, 2.51], "O101": [9.82, 9.96, 9.71], "O102": [11.09, 3.97, 8.45], "O103": [2.2, 2.89, 9.12], "O104": [2.4, 11.84, 4.37], "Au105": [10.2, 10.6, 7.86]}}]}